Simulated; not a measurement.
{"material": "amorphous Al₇₃Mg₂₇ oxide", "family": "amorphous high-κ oxides", "design": {"base": "Al", "second": "Mg", "second_percent": 27, "third": null, "third_percent": 0, "fourth": null, "fourth_percent": 0, "nitrogen": 0}, "nominal_atomic_percent": {"Al": 30.87, "Mg": 11.42, "O": 57.72}, "method": "One cell of this glass, which learned potentials quenched from the melt and DFT then relaxed. One cell's values scatter about the glass's. Springs kept the hot anions from pairing. So fast a quench leaves more disorder than a real glass has, and the composition may really crystallise or unmix. VASP then calculated the cells in r²SCAN+rVV10 at one k-point, without spin. A cell counts as relaxed if no force is over 0.15 eV/Å. A learned potential proposes how the ions follow a strain or a field, and directions in which it slides are pinned. That can leave one cell's modulus a fifth too high. The moduli are Voigt's averages, an upper bound. Neighbours are counted within 1.32 times the cation's usual distance to its three nearest anions, and their means are over the cations. The mean bond length averages each kind of bond's median. The formation energy is from the elements' crystals and molecules, whose runs had their own cutoff and k-meshes, with no correction. The electrons' responses are plain r²SCAN's. The spectrum is of independent electrons on a finer mesh, with the empty bands raised by HSE06's shift. Tauc's line is fitted where α is 30,000 to 200,000 per cm, and no gap is given where it ends well below the cells' lowest transitions. The index is at 633 nm, from ε∞ in a finite field, with that spectrum's dispersion.", "check_against_measurements": {"summary": "Against measurements on dense films and bulk glasses of oxides and oxynitrides, this method's mean error, and its root-mean-square error in a change, were: density 1% low and 5% (45 cases); Young's modulus 18% low and 21% (29 cases); index 1% high and 3% (34 cases); dielectric constant κ 3% low and 37% (76 cases); Tauc gap 13% low and 23% (31 cases, and 1 with no value). Over amorphous materials of all sorts, they were 1% high and 2% for 50 bond lengths, and 1% high and 13% for 53 coordination numbers. No formation energy or thermal conductivity was compared.", "properties": {"density": {"bar": "met", "least_change_taken_as_resolved": "12%"}, "Young's modulus": {"bar": "missed, with an error in a change of 21% (23% among films), against a bar of 11% and 64% for predicting no change", "least_change_taken_as_resolved": "26%"}, "refractive index": {"bar": "missed, with an error in a change of 4.1% among films, against a bar of 3.5% and 19% for predicting no change", "least_change_taken_as_resolved": "7%"}, "dielectric constant κ": {"bar": "missed, with an error in a change of 37% (45% among films), against a bar of 15% and 90% for predicting no change", "least_change_taken_as_resolved": "57%"}, "Tauc gap": {"bar": "missed, with an error in a change of 23%, against a bar of 9% and 39% for predicting no change", "least_change_taken_as_resolved": "26%"}, "mean bond length": {"bar": "missed, with an error in a change of 2.7% among films, against a bar of 2% and 22% for predicting no change", "least_change_taken_as_resolved": "4%"}, "mean coordination number": {"bar": "missed, with an error in a change of 13% (15% among films), against a bar of 10% and 69% for predicting no change", "least_change_taken_as_resolved": "17%"}}}, "atoms_in_the_cell": {"Al": 30, "Mg": 11, "O": 56}, "density_g_per_cm3": 3.079, "youngs_modulus_gpa": 135.087, "mean_coordination": 4.537, "mean_bond_length_angstrom": 1.862, "formation_energy_ev_per_atom": -3.166, "static_dielectric_constant": 8.862, "refractive_index": 1.667, "tauc_gap_ev": 5.064, "bulk_modulus_gpa": 101.206, "shear_modulus_gpa": 52.87, "electronic_dielectric_constant": 2.737, "hse06_gap_between_levels_at_gamma_ev": 5.196, "failures": [], "structure_from_the_learned_potential": {"cubic_cell_side_angstrom": 10.229, "positions_angstrom": {"Al": [[9.925, 3.115, 6.393], [7.7, 9.692, 3.032], [1.03, 3.242, 1.943], [6.044, 3.489, 1.658], [4.829, 4.239, 4.409], [5.199, 1.304, 3.637], [9.067, 5.284, 8.199], [0.078, 9.71, 9.464], [2.412, 0.975, 10.167], [8.356, 6.865, 3.282], [2.721, 8.253, 1.179], [7.834, 4.382, 4.467], [0.79, 3.287, 9.209], [8.421, 4.728, 1.341], [4.101, 9.023, 6.579], [10.147, 9.066, 4.855], [4.074, 3.414, 9.281], [3.597, 7.098, 4.106], [6.279, 5.322, 9.221], [8.564, 1.73, 1.342], [1.034, 6.178, 2.907], [5.752, 0.439, 0.657], [6.489, 7.546, 5.123], [2.533, 2.461, 4.833], [2.133, 7.867, 7.724], [8.782, 8.228, 7.287], [5.258, 1.069, 8.254], [4.62, 7.597, 9.577], [8.337, 1.188, 8.579], [6.577, 3.36, 7.056]], "Mg": [[2.803, 0.088, 3.09], [7.329, 0.267, 5.976], [0.202, 9.304, 2.114], [5.299, 8.708, 2.201], [0.993, 0.496, 6.92], [3.572, 5.25, 1.589], [10.076, 1.486, 4.15], [7.755, 8.008, 0.258], [3.175, 4.833, 7.229], [0.646, 6.161, 5.704], [0.088, 6.971, 0.023]], "O": [[9.504, 8.794, 0.477], [9.078, 8.501, 3.507], [6.793, 1.913, 1.318], [10.06, 7.879, 6.132], [1.383, 0.553, 8.838], [4.456, 5.682, 3.45], [9.89, 4.832, 6.733], [9.757, 5.778, 3.706], [8.827, 6.996, 8.562], [3.523, 8.326, 2.841], [3.687, 1.15, 4.564], [1.533, 2.348, 3.335], [1.09, 9.824, 3.837], [7.486, 1.86, 7.139], [7.385, 4.689, 7.94], [3.931, 8.026, 8.046], [7.037, 4.385, 0.297], [9.471, 3.29, 1.666], [4.655, 5.082, 8.612], [9.029, 0.674, 2.643], [8.967, 3.103, 4.911], [2.331, 9.238, 6.535], [2.424, 3.591, 8.573], [6.263, 7.011, 9.683], [7.328, 4.353, 2.759], [1.16, 7.462, 1.716], [4.079, 1.402, 9.656], [5.146, 3.016, 3.204], [7.317, 8.491, 6.332], [1.958, 6.617, 4.316], [4.525, 3.807, 0.74], [6.294, 3.954, 5.418], [6.62, 0.614, 9.26], [4.692, 0.479, 2.188], [1.169, 2.207, 5.922], [2.037, 9.961, 1.167], [9.221, 1.118, 10.106], [8.54, 6.487, 1.479], [6.704, 8.023, 3.42], [3.471, 6.813, 0.446], [9.436, 0.26, 5.598], [9.104, 9.799, 8.093], [5.188, 0.097, 6.841], [1.72, 4.823, 2.039], [9.806, 2.517, 8.072], [4.584, 9.075, 0.324], [2.025, 6.297, 7.064], [1.519, 2.464, 0.451], [10.029, 4.811, 9.645], [7.527, 6.138, 4.792], [5.144, 2.788, 7.898], [4.701, 7.787, 5.363], [1.158, 8.204, 9.114], [6.958, 9.472, 1.405], [6.666, 0.454, 4.144], [3.419, 3.896, 5.402]]}}, "structure_relaxed_by_dft": {"cubic_cell_side_angstrom": 10.209, "positions_angstrom": {"Al": [[9.892, 3.094, 6.377], [7.684, 9.666, 3.025], [1.024, 3.238, 1.941], [6.034, 3.488, 1.657], [4.824, 4.237, 4.397], [5.188, 1.3, 3.633], [9.052, 5.265, 8.187], [0.092, 9.71, 9.466], [2.423, 0.98, 10.151], [8.321, 6.849, 3.276], [2.706, 8.243, 1.155], [7.834, 4.381, 4.456], [0.797, 3.26, 9.189], [8.406, 4.719, 1.343], [4.08, 9.017, 6.555], [10.132, 9.045, 4.85], [4.074, 3.416, 9.253], [3.581, 7.087, 4.089], [6.267, 5.32, 9.202], [8.546, 1.721, 1.341], [1.015, 6.164, 2.901], [5.734, 0.443, 0.653], [6.464, 7.529, 5.119], [2.528, 2.449, 4.829], [2.127, 7.849, 7.714], [8.76, 8.209, 7.279], [5.254, 1.068, 8.237], [4.608, 7.583, 9.548], [8.33, 1.18, 8.563], [6.572, 3.358, 7.036]], "Mg": [[2.8, 0.085, 3.08], [7.312, 0.267, 5.965], [0.199, 9.279, 2.119], [5.285, 8.675, 2.178], [0.968, 0.494, 6.913], [3.56, 5.24, 1.579], [10.061, 1.472, 4.145], [7.743, 8.005, 0.247], [3.166, 4.82, 7.208], [0.641, 6.14, 5.696], [0.09, 6.962, 0.021]], "O": [[9.487, 8.779, 0.483], [9.06, 8.478, 3.508], [6.78, 1.912, 1.311], [10.038, 7.857, 6.126], [1.394, 0.568, 8.818], [4.45, 5.678, 3.434], [9.859, 4.813, 6.712], [9.719, 5.751, 3.7], [8.824, 6.979, 8.555], [3.508, 8.309, 2.823], [3.68, 1.139, 4.56], [1.533, 2.344, 3.331], [1.091, 9.812, 3.831], [7.482, 1.859, 7.121], [7.37, 4.682, 7.926], [3.926, 8.01, 8.015], [7.021, 4.387, 0.298], [9.446, 3.279, 1.67], [4.645, 5.084, 8.588], [9.013, 0.664, 2.638], [8.949, 3.085, 4.887], [2.309, 9.223, 6.526], [2.425, 3.569, 8.546], [6.253, 7.008, 9.661], [7.306, 4.355, 2.755], [1.154, 7.451, 1.719], [4.091, 1.404, 9.649], [5.13, 3.008, 3.194], [7.294, 8.472, 6.331], [1.944, 6.604, 4.306], [4.519, 3.799, 0.734], [6.285, 3.948, 5.404], [6.618, 0.609, 9.236], [4.679, 0.476, 2.185], [1.159, 2.197, 5.906], [2.019, 9.948, 1.164], [9.216, 1.114, 10.089], [8.525, 6.478, 1.472], [6.686, 7.999, 3.411], [3.464, 6.797, 0.439], [9.41, 0.255, 5.591], [9.1, 9.771, 8.086], [5.179, 0.102, 6.82], [1.71, 4.82, 2.03], [9.787, 2.499, 8.054], [4.561, 9.062, 0.313], [2.009, 6.279, 7.06], [1.525, 2.459, 0.459], [10.016, 4.785, 9.626], [7.505, 6.129, 4.793], [5.145, 2.785, 7.882], [4.679, 7.775, 5.345], [1.19, 8.203, 9.127], [6.939, 9.453, 1.399], [6.653, 0.449, 4.133], [3.412, 3.887, 5.388]]}}, "run_times": ["melt and quench on the learned potential PET-MAD-S 1.6 (with VASP's single points, to correct its pressure), 6 runs (97 to 99 atoms): 4,698 to 5,526 s each on 4 vCPUs (AMD EPYC).", "r²SCAN+rVV10 relaxation in VASP, 6 runs (97 to 99 atoms): 175 to 290 s each on 16 vCPUs (AMD EPYC).", "r²SCAN response to a field in VASP, 4 runs (97 atoms): 629 to 926 s each on 16 vCPUs (AMD EPYC).", "r²SCAN+rVV10 force constants in VASP, 4 runs (97 atoms): 505 to 742 s each on 16 vCPUs (AMD EPYC).", "r²SCAN+rVV10 elastic constants in VASP, 6 runs (97 to 99 atoms): 502 to 2,207 s each on 16 vCPUs (AMD EPYC).", "HSE06 levels in VASP, 4 runs (97 atoms): 122 to 129 s each on 16 vCPUs (AMD EPYC).", "r²SCAN optical spectrum in VASP, 4 runs (97 atoms): 260 to 531 s each on 16 vCPUs (AMD EPYC, Intel Xeon)."]}